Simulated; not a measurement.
{"formula": "K3ErSi3O8(OH)2", "space_group": "Pnma", "property": "point defect", "of": {"defect": "H vacancy"}, "method": {"name": "HSE06 supercell at one k-point, with the atoms held where r²SCAN left them after a search in PBEsol, and corrected for its size", "program": "VASP 6.6.1, with our DFT code for the band gap and the permittivities, and pydefect 0.10.1 for the correction"}, "notes": ["Charges from +1 to −1 were calculated, in a supercell of 152 atoms whose images lie 11.7 Å apart. There, at one mean-value k-point, away from Γ, VASP relaxed five defect structures with PBEsol, and then, with r²SCAN, the best at each charge that the defect held. A relaxation stops, often at its first step in the second functional, once it is predicted to gain under 4 meV more in the first or 8 meV in the second, and that gain is counted. One that runs out of steps may have up to 50 meV left. The size correction (after Kumagai and Oba) uses a static permittivity of 6.5 to 12.2 by axis.", "The remaining notes are on the crystal's structure and ground state.", "Er is calculated as trivalent, with its 4f electrons held in the core, so their moment and levels are left out. Its PAW file is pslibrary's, regenerated with an added f projector that was set by agreement with VASP.", "The gap in r²SCAN is usually too narrow, but the 4f levels that are left out, above all Pr's and Tb's, can really lie inside a wide gap, and make the real one narrower still."], "caution": "Some of these results are doubtful; see the notes after them.", "values": {"stable_charges": null, "transition_levels": null}, "structure": {"cell": {"a": 13.141, "b": 13.466, "c": 5.846}, "sites": [["K", "4c", 0.1273, 0.25, 0.0815], ["K", "8d", 0.1379, 0.0151, 0.4135], ["Er", "4c", 0.4596, 0.25, 0.9135], ["H", "8d", 0.0713, 0.0619, 0.8859], ["Si", "4c", 0.2474, 0.25, 0.5853], ["Si", "8d", 0.0986, 0.6035, 0.9126], ["O", "4c", 0.1261, 0.25, 0.5756], ["O", "4c", 0.2962, 0.25, 0.8351], ["O", "8d", 0.0313, 0.6307, 0.1354], ["O", "8d", 0.0429, 0.6305, 0.6765], ["O", "8d", 0.1305, 0.0166, 0.9133], ["O", "8d", 0.2128, 0.6532, 0.9336]], "relaxed_in": "r²SCAN", "starting_structure": "a calculated one from the Materials Project"}, "ground_state": {"method": "r²SCAN", "program": "our DFT code", "energy_above_hull_meV_per_atom": 0, "magnetic_order_without_4f_moments": "none"}, "notes_on_the_results": {"notes": ["VASP then ran HSE06 on three of the defect's structures and on the perfect cell, with the atoms held. Those are the states that were stable in r²SCAN or might become so, and the hybrid hasn't tested any other charge. The valence-band top is the perfect cell's highest level, moved by r²SCAN's step from its k-point to the true top, and the gap of 6.5 eV is HSE06's by our DFT code. The 4f electrons of Er are held in the core, so any band edge, level or trapping that they would bring is left out.", "Its levels in HSE06 aren't settled, since not every run finished soundly.", "Counting from the valence-band top, the study from r²SCAN's energies, in the same gap, has (+1/0) at 0.24 eV; (0/−1) at 1.94 eV.", "These further numbers aren't settled. By HSE06's own states, at 0 and −1, (0/−1) lies 1.81 eV above the valence-band top."], "on_the_method": {"known_error": "This sort of defect wasn't checked systematically, but donors' levels deeper than 0.1 eV were 0.3 eV from measured ones on average, and anion vacancies' 0.5 eV."}}, "run_times": {"this_property": ["Our DFT code, r²SCAN single point (76 atoms, 8 k-points): 34 s on 4 vCPUs (AMD EPYC).", "Our DFT code, HSE06 single point (76 atoms, 6 k-points): 3.7 min on 32 vCPUs (AMD EPYC).", "Our DFT code, r²SCAN single point with band energies (76 atoms, 45 k-points, bands at 4 k-points): 25 s on 16 vCPUs (AMD EPYC).", "Our DFT code, r²SCAN DFPT Γ-point phonons, permittivity and Born charges with their ground state (76 atoms, 8 k-points): 67 min on 16 vCPUs (AMD EPYC).", "pydefect, finite-size charge corrections, 5 runs: 2 to 4 s each on 4 vCPUs, summing to 16 s.", "Its runs, timed or not, include those on the perfect crystal, and the semilocal search for the defect's structures."]}}